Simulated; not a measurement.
{"formula": "Ga2Se3", "space_group": "Cc", "property": "spin–orbit splittings at the band edges", "method": {"name": "r²SCAN with spin–orbit coupling", "program": "our DFT code", "known_error": "In our tests on 11 semiconductors with no atom heavier than tellurium, r²SCAN's split-off energies were typically 5% under the measured ones (in Carrier and Wei, arXiv:cond-mat/0403409), while its gaps are usually too narrow, and its spin splittings have had only one test against measurement (Sakano et al., arXiv:1205.3005)."}, "notes": ["The bands, and so the gap, were made self-consistent with spin–orbit coupling, with no atom moved.", "Coordinates of k are in the reciprocal axes of the conventional cell.", "The remaining notes are on the crystal's structure and ground state.", "The gap in r²SCAN is typically 20 to 30% too narrow, by our tests."], "caution": "Some of these results are doubtful; see the notes after them.", "structure": {"cell": {"a": 6.727, "b": 11.827, "c": 6.695, "beta": 108.64}, "sites": [["Ga", "4a", 0, 0.0852, 0], ["Ga", "4a", 0.0321, 0.2512, 0.5035], ["Se", "4a", 0.1341, 0.4146, 0.3634], ["Se", "4a", 0.145, 0.2566, 0.8899], ["Se", "4a", 0.1619, 0.0781, 0.3851]], "relaxed_in": "r²SCAN", "starting_structure": "a measured one from the Crystallography Open Database"}, "values": {"r²SCAN_gap_without_the_coupling_eV": 1.62, "r²SCAN_gap_with_the_coupling_eV": 1.58, "valence_top_at": "near k = (0, 0.03, 0)", "conduction_bottom_at": "Γ", "valence_spin_splitting_meV": 5, "valence_spin_splitting_coefficient_α_eV_Å": 0.16, "conduction_spin_splitting_meV": 0, "conduction_spin_splitting_coefficient_α_eV_Å": 0.08}, "measured": ["The measured band gap is 2.28 eV, at an unstated temperature, by optical absorption, taken here to be of the form with space group Cc (Hanada et al., Transactions of the Materials Research Society of Japan, 1996).", "A measured gap includes the effects of vibrations and of spin–orbit coupling, which usually narrow it, and an optical one is lower again by the exciton's binding. Where the gap is indirect, a value that isn't said to be direct or indirect may be the lowest direct gap.", "Measured: band gap 1.98 eV (β, 300 K, electrical).", "Measured: band gap 1.96 eV (β, 300 K, indirect, electroabsorption)."], "ground_state": {"method": "r²SCAN", "program": "our DFT code", "energy_above_hull_meV_per_atom": 0, "magnetic_order": "none"}, "notes_on_the_results": {"notes": ["Without the coupling, the valence edge at Γ has three levels within 539 meV. With it, the second pair of levels there lies 248 meV lower than the first, and the third 625 meV lower. The closest fit to one threefold level has a split-off energy of 283 meV. That doesn't count as a value, since levels so far apart may be unrelated, and fit by chance.", "Without the coupling, the conduction edge isn't a threefold level that lies clear of the other bands, so it gets no split-off energy.", "Spins at the valence edge: the band's two branches lie 5.4 meV apart. The edge lies 0.017 Å⁻¹ from Γ, where time reversal makes them meet, and 1.3 meV higher than the band there. Near Γ they part by 2αk, with a linear coefficient α of 0.16 eV Å along [0 1 0] and next to nothing across it. The spins keep mostly to one axis, roughly along [3 0 1]. Their component along it makes up 93% of their squared length, with each direction of k weighted by its splitting squared.", "Spins at the conduction edge: the band's two branches lie within 1 meV of each other. Near Γ they part by 2αk, with a linear coefficient α of 0.08 eV Å along [1 0 1] and next to nothing across it. The spins keep mostly to one axis, along [0 1 0]. Their component along it makes up 92% of their squared length, with each direction of k weighted by its splitting squared.", "The remaining notes are on the crystal's structure and ground state.", "Only estimates put some other structures of this formula higher, so one may still be lower. They rest partly on a stored DFT result in VASP's r²SCAN, shifted by a fit to the scale of our DFT code's r²SCAN, and partly on a structure that a learned potential relaxed, and DFT didn't."]}, "run_times": {"this_property": ["Our DFT code, r²SCAN+SOC single point with band energies (10 atoms, 36 k-points, with a search for the band edges): 5.0 min on 16 vCPUs (Intel Xeon)."]}}